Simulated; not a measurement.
{"formula": "LaRh6Ge3Si", "space_group": "P-6m2", "property": "plasma frequency and Fermi velocity", "method": {"name": "r²SCAN", "program": "The DFT code and BoltzTraP2 26.3.1", "known_error": "In our tests on 28 metals, its plasma frequencies missed the measured ones by 13% in the median and were mostly too high, most of all in the magnets Fe and FeSn, at 1.7 and 2.6 times the measured."}, "notes": ["BoltzTraP2 interpolated the bands from 273 irreducible k-points. The sums over the Fermi surface are at 300 K, without spin–orbit coupling. The plasma frequency is Drude's, unscreened. All electrons are taken to have one mean free path λ, which isn't calculated. Correlations that make electrons heavier are left out."], "structure": {"cell": {"a": 7.134, "c": 3.858}, "sites": [["La", "1a", 0, 0, 0], ["Rh", "3j", 0.5301, 0.4699, 0], ["Rh", "3k", 0.2041, 0.7959, 0.5], ["Ge", "3k", 0.7999, 0.2001, 0.5], ["Si", "1c", "1/3", "2/3", 0]], "relaxed_in": "r²SCAN", "starting_structure": "a calculated one from the Open Quantum Materials Database"}, "values": {"plasma_frequency_eV": 3.21, "rms_fermi_velocity_1e5_m_per_s": 4.21, "resistivity_times_mean_free_path_1e-16_ohm_m2": 21.8, "lowest_plasma_frequency_eV": 3.07, "highest_plasma_frequency_eV": 3.46, "resistivity_times_mean_free_path_along_best_axis_1e-16_ohm_m2": 19.6, "resistivity_times_mean_free_path_along_worst_axis_1e-16_ohm_m2": 23.0}, "ground_state": {"method": "r²SCAN", "program": "dft", "energy_above_hull_meV_per_atom": 0, "magnetic_order": "none"}, "notes_on_the_results": {"notes": ["The plasma frequency is 3.07 eV in the ab plane and 3.46 along c, with a root mean square of 3.21. On their own k-mesh, these sums have 0.34 states per eV and atom at the Fermi level.", "The resistivity times λ is 23.0 × 10⁻¹⁶ Ω m² in the ab plane and 19.6 along c, with a harmonic mean of 21.8."]}, "run_times": {"this_property": ["r²SCAN single point with band energies (11 atoms, 360 k-points, bands at 56 k-points): 28 s on 4 vCPUs (AMD EPYC).", "r²SCAN single point with band energies, 4 runs (11 atoms, 360 k-points): from 12 s (bands at 108 k-points) to 32 s (bands at 320 k-points) on 16 vCPUs (AMD EPYC), summing to 90 s.", "BoltzTraP2, band interpolation and Boltzmann transport, 3 runs (11 atoms, 6 bands): from 4 s (56 irreducible k-points) to 5 s (273 irreducible k-points) on 4 vCPUs (AMD EPYC), summing to 14 s.", "Together these used 27 vCPU-minutes."]}}